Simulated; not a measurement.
{"formula": "Ni2PtSn6", "space_group": "P-31m", "property": "relaxed structure and formation energy", "method": {"name": "r²SCAN", "program": "dft", "known_error": "On alloys and other crystals with few anions or none in our tests, it missed measured formation enthalpies by 0.05 eV per atom and volumes by 1.5% on average. Its competing phases and elements may have used any of our builds. Put on one zero, their energies agreed within 0.13 meV per atom in nine of ten, but about one magnetic run in fifty ended in another state."}, "notes": ["The values with spin–orbit coupling rest on a further run, with no atom moved. All the others leave it out.", "The hull is built from a list of measured and predicted phases of these elements, in the same method. Most of those were relaxed by a learned potential and then loosely by DFT, which in a few left the potential's cell as it was.", "In our tests the cohesive energies of 22 transition metals missed by 0.4 eV per atom on average, and a compound carries its elements' errors in proportion.", "The states at the Fermi level are averaged over about 0.1 eV.", "The formation energy is relative to ferromagnetic fcc Ni, fcc Pt and grey Sn.", "Our list of phases has no other structure of this formula, so none was compared.", "r²SCAN puts grey tin, the reference for Sn, about 0.1 eV per atom too far below white tin, the metal (against the real difference in Mehl et al., arXiv:2010.07168). So a metal's formation energy can be about 0.1 eV too high for each Sn atom, as our fit to measured intermetallics also finds, with a wide scatter. That changes its energy above the hull only where elemental Sn is a competing phase."], "structure": {"cell": {"a": 6.409, "c": 5.663}, "sites": [["Ni", "2c", "1/3", "2/3", 0], ["Pt", "1b", 0, 0, 0.5], ["Sn", "6k", 0.367, 0, 0.2697]], "relaxed_in": "r²SCAN", "before_relaxation": {"source": "a calculated one from the Alexandria database", "space_group": "P-31m", "cell": {"a": 6.411, "c": 5.831}, "sites": [["Ni", "2c", "1/3", "2/3", 0], ["Pt", "1b", 0, 0, 0.5], ["Sn", "6k", 0.3662, 0, 0.2695]]}}, "values": {"formation_energy_eV_per_atom": -0.118, "energy_above_hull_meV_per_atom": 121, "cohesive_energy_eV_per_atom": 3.96, "band_gap_eV": 0.0, "states_at_fermi_level_per_eV_per_atom": 0.48, "unenhanced_sommerfeld_coefficient_mJ_per_K2_per_mol_of_atoms": 1.14, "density_g_per_cm3": 8.45, "volume_Å3_per_atom": 22.38, "magnetic_order": "none", "formation_energy_with_spin_orbit_eV_per_atom": -0.11, "band_gap_with_spin_orbit_eV": 0.0, "states_at_fermi_level_with_spin_orbit_per_eV_per_atom": 0.48, "dimensions_of_bonding": 3, "is_polar": false, "nearest_neighbours_Å": {"Ni–Sn": 2.55, "Pt–Sn": 2.69}, "neighbours": {"Ni": "6 Sn at 2.55 Å [octahedron, angles 87 to 98°]", "Pt": "6 Sn at 2.69 Å [octahedron, angles 82 to 98°]", "Sn": "2 Ni at 2.55 Å, 1 Pt at 2.69 Å and 1 Sn at 3.12 Å"}, "shortest_distances_of_other_pairs_Å": {"Ni–Ni": 3.7}, "lowest_mixture_of_other_formulas": [{"formula": "NiSn", "space_group": "P6_3/mmc", "share_of_atoms": 0.444, "formation_energy_eV_per_atom": -0.21}, {"formula": "PtSn2", "space_group": "Fm-3m", "share_of_atoms": 0.333, "formation_energy_eV_per_atom": -0.438, "structure_is_from": "the Materials Project"}, {"formula": "Sn", "share_of_atoms": 0.222}], "energy_above_that_mixture_meV_per_atom": 121}, "notes_on_the_results": {"notes": ["DFT reaches this structure both by itself and after a learned potential has taken the relaxation's first steps. No distortion of lower symmetry was looked for, except any that an order of spins or orbitals brings, so the crystal may be unstable against one.", "No lower state came from starting with parallel or opposed spins."]}, "run_times": {"relaxation_and_ground_state": ["The learned potential PET-OMat, first guess at the structure, which DFT may not use (9 atoms): 8 s on 4 vCPUs (Intel Xeon).", "r²SCAN single point, 8 runs (9 atoms): from 10 s (192 k-points, light settings) to 26 s (192 k-points, spin-polarised, light settings) on 4 vCPUs (AMD EPYC), summing to 2.2 min.", "r²SCAN single point, 4 runs (18 atoms, 96 k-points, spin-polarised, light settings): 9 to 21 s each on 16 vCPUs (AMD EPYC), summing to 59 s.", "r²SCAN relaxation, 2 runs (9 atoms): 10 s (576 k-points, 5 steps) and 12 s (252 k-points, 6 steps) on 16 vCPUs (AMD EPYC).", "r²SCAN relaxation (9 atoms, 96 k-points, 5 steps): 14 s on 4 vCPUs (AMD EPYC).", "r²SCAN single point with band energies (9 atoms, 252 k-points, bands at 138 k-points): 10 s on 16 vCPUs (AMD EPYC).", "r²SCAN single point with density of states (9 atoms, 96 k-points, 768-point k-mesh for the density of states): 11 s on 4 vCPUs (AMD EPYC).", "r²SCAN+SOC single point with density of states (9 atoms, 96 k-points, 768-point k-mesh for the density of states): 18 s on 16 vCPUs (AMD EPYC).", "Together these used 40 vCPU-minutes."]}}